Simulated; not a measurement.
{"material": "amorphous Sb₅₉Sn₆Se₃₅", "nominal_atomic_percent": {"Sb": 59.0, "Se": 35.0, "Sn": 6.0}, "how_its_cells_were_made": "A learned potential (a NEP) cooled 6 melts of about 100 atoms (starting temperature 1200 K) at 0.7 to 2.1 K/ps, under 0.3 GPa, and another, PET-MAD, annealed them. VASP, in r²SCAN+rVV10 without spin, then relaxed each glass's atoms and volume at 0 K. The melts were cooled under a load, which was chosen to bring six trial glasses near their measured densities. So fast a quench leaves more disorder than a real glass has, and the composition may really crystallise or unmix.", "cell": "Number 5 of 6. One cell's values scatter about the glass's.", "atoms_in_the_cell": {"Sb": 58, "Se": 34, "Sn": 6}, "structure": {"method": "A learned potential's quench, last relaxed in r²SCAN+rVV10 by our DFT code.", "cubic_cell_side_angstrom": 14.374, "positions_angstrom": {"Sb": [[11.34, 12.95, 14.22], [8.95, 13.86, 12.97], [1.79, 8.75, 6.93], [0.71, 3.08, 3.03], [9.15, 7.51, 5.01], [3.04, 1.71, 11.39], [9.08, 2.7, 11.03], [3.64, 0.77, 0.64], [6.96, 13.56, 1.65], [0.07, 13.19, 12.3], [6.27, 6.63, 1.75], [2.39, 5.31, 10.81], [9.48, 1.4, 3.48], [8.67, 1.14, 7.51], [10.76, 8.54, 2.82], [14.06, 4.43, 7.27], [3.68, 3.46, 6.16], [10.08, 7.03, 13.3], [2.18, 9.22, 11.5], [2.25, 8.56, 1.24], [4.38, 10.31, 2.09], [9.31, 9.43, 7.16], [13.05, 6.59, 4.16], [4.49, 9.98, 6.3], [11.21, 4.44, 10.21], [6.78, 1.01, 5.34], [5.43, 5.33, 7.61], [10.48, 10.77, 10.62], [6.67, 12.6, 4.53], [1.25, 5.26, 4.9], [8.65, 9.74, 1.08], [2.9, 1.19, 3.41], [10.45, 0.12, 10.57], [12.97, 10.61, 3.66], [6.98, 8.96, 3.39], [7.54, 2.16, 1.44], [3.51, 6.4, 2.73], [5.91, 11.24, 14.28], [6.62, 2.2, 9.24], [13.32, 8.62, 8.3], [11.73, 4.52, 2.63], [11.05, 7.86, 10.53], [6.48, 12.22, 9.37], [1.24, 9.59, 4.24], [13.5, 7.42, 12.07], [2.86, 11.99, 3.9], [9.41, 11.51, 4.96], [12.09, 5.0, 12.91], [3.32, 7.29, 13.3], [9.69, 2.09, 13.91], [13.42, 2.52, 10.1], [6.05, 8.09, 13.57], [12.63, 8.34, 0.38], [4.7, 3.5, 0.3], [3.95, 12.65, 12.53], [7.58, 5.66, 12.65], [0.8, 0.89, 14.34], [9.54, 12.3, 1.99]], "Se": [[7.71, 6.27, 10.17], [10.82, 13.62, 5.66], [4.83, 3.44, 3.87], [7.7, 4.21, 6.97], [1.16, 13.5, 2.54], [8.7, 12.99, 8.26], [4.82, 1.22, 7.1], [14.13, 6.56, 1.46], [0.13, 12.74, 6.42], [11.28, 10.62, 13.03], [4.09, 10.82, 10.6], [6.48, 9.42, 7.95], [2.65, 3.16, 9.22], [6.07, 0.14, 10.78], [1.32, 14.02, 10.2], [13.59, 1.76, 4.88], [0.14, 5.93, 9.49], [2.46, 4.71, 0.97], [12.02, 5.83, 6.63], [11.48, 1.02, 1.83], [1.91, 11.34, 13.45], [12.44, 1.04, 12.06], [1.03, 2.9, 12.65], [13.65, 10.68, 1.14], [4.04, 12.34, 7.17], [5.38, 6.8, 5.51], [10.23, 3.6, 4.61], [13.78, 10.65, 9.87], [4.81, 3.75, 12.09], [9.77, 6.07, 1.78], [3.53, 7.34, 9.56], [7.89, 10.75, 11.24], [11.94, 10.03, 6.54], [12.42, 1.25, 8.04]], "Sn": [[12.23, 12.6, 7.96], [7.29, 5.04, 4.4], [0.61, 0.97, 7.11], [12.86, 13.77, 3.7], [6.05, 8.4, 10.48], [1.66, 11.47, 8.3]]}}, "density": {"method": "The volume that VASP's r²SCAN+rVV10 gave after the learned potential's quench.", "known_error": "It was about 4% under the measured density in 32 chalcogenide glasses and films.", "g_per_cm3": 5.85}, "thermal_conductivity": {"method": "Calculated by the harmonic theory of Allen and Feldman, in r²SCAN+rVV10 without spin, by our plane-wave PAW DFT code. That relaxed the cell's atoms again at its volume, to 0.003 eV/Å, and found its force constants by perturbation theory, at 300 eV and Γ. They were interpolated to 4×4×4 wavevectors. The long-ranged forces of the Born charges are left out in this cell, where the filled and empty levels at that k-point, which may be a defect's, lie within 0.5 eV, and the levels there are smeared by 0.05 eV. A mode's diffusivity sums its couplings to the others by the heat flux, and we gave that sum's delta function a Gaussian's standard deviation of 0.33 meV, which is four spacings of the lower half of the modes. The modes have Bose–Einstein statistics, and the structure is frozen at every temperature. Anharmonicity, the long free paths of sound waves, any electrons' heat and a film's interfaces are left out.", "known_error": "It usually reads low, and it failed its check on changes. For about 35 chalcogenide glasses and films at room temperature, it gave a median of about 0.75 of the measured value, and 0.6 to 1.15 for eight in ten. Most bulk selenides read about 0.7, as did Ge₂Sb₂Te₅, the best-measured film, while one laboratory's films and two Te-rich glasses mostly read high. It followed the changes among bulk Ge–Ga–Se glasses, but among like tellurides it did worse than assuming none. Other temperatures are unchecked, and many such glasses soften or crystallise below 600 K.", "at_300_k_w_per_m_k": 0.185, "along_x_y_and_z_at_300_k_w_per_m_k": [0.176, 0.191, 0.186], "by_temperature_w_per_m_k": {"100 K": 0.17, "150 K": 0.179, "200 K": 0.182, "250 K": 0.184, "300 K": 0.185, "400 K": 0.186, "500 K": 0.186, "600 K": 0.186}}, "notes_on_the_results": {"remarks": ["4 of the 6 melts showed Bragg peaks at first, and ended amorphous only when cooled again, faster."]}, "run_times": ["r²SCAN+rVV10 relaxation, perturbation theory and Allen–Feldman sums in our DFT code (98 atoms): 1,011 s on 16 vCPUs (AMD EPYC)."]}